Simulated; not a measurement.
{"formula": "SrSO4", "space_group": "Pnma", "property": "relaxed structure and ground state", "method": {"name": "optB86b-vdW", "program": "VASP 6.6.1", "in_general": "The crystal is relaxed with density functional theory in VASP, a plane-wave PAW code, using optB86b-vdW, a nonlocal van der Waals functional, with spin. DFT starts from a learned potential's guess (PET-MAD or PET-OMat) where that lies near the starting structure, and from the starting structure too where the guess goes far. A few collinear magnetic orders are tried wherever a moment survives, and the relaxation keeps the starting symmetry unless such an order lowers it. All this is at 0 K, for perfectly ordered crystals, without zero-point energy, spin–orbit coupling or a Hubbard U. VASP gives the energies, forces and stresses, and our own optimiser moves the atoms and the cell, with the stress corrected for the finite cutoff."}, "values": {"volume_Å3_per_atom": 12.82, "density_g_per_cm3": 3.96, "formation_energy_eV_per_atom": -2.362, "band_gap_eV": 6.14, "least_direct_gap_eV": 6.21, "magnetic_order": "none"}, "structure": {"cell": {"a": 8.362, "b": 5.347, "c": 6.883}, "sites": [["Sr", "4c", 0.1834, 0.25, 0.1578], ["S", "4c", 0.0635, 0.25, 0.6845], ["O", "4c", 0.1979, 0.25, 0.5424], ["O", "4c", 0.4054, 0.25, 0.9108], ["O", "8d", 0.0784, 0.0228, 0.8122]], "relaxed_in": "optB86b-vdW", "starting_structure": "a measured one from the Crystallography Open Database", "before_relaxation": {"space_group": "Pnma", "cell": {"a": 8.355, "b": 5.346, "c": 6.867}, "sites": [["Sr", "4c", 0.1839, 0.25, 0.1582], ["S", "4c", 0.062, 0.25, 0.685], ["O", "4c", 0.1929, 0.25, 0.5418], ["O", "4c", 0.4048, 0.25, 0.9077], ["O", "8d", 0.0778, 0.0256, 0.8107]]}}, "measured": ["Measured at an unlisted temperature: a = 8.355 Å, b = 5.346 Å and c = 6.867 Å (Jacobsen et al., The Canadian Mineralogist 36, 1053, 1998; COD 9004483). The relaxed volume is 0.3% larger. In the measured cell, the relaxed fractional coordinates put every atom within 0.05 Å of its measured place."], "notes_on_the_results": {"notes": ["Relaxed SrSO₄: space group Pnma, 24 atoms in the primitive cell, 12.82 Å³ per atom, 3.96 g/cm³", "Neighbours: Sr has 10 O at 2.52 to 2.96 Å [2 more O at 3.28 Å]. S has 4 O (1 at 1.48, 1 at 1.49 and 2 at 1.50 Å). O1 has 1 S at 1.49 Å and 3 Sr (1 at 2.65 and 2 at 2.96 Å). O2 has 1 S at 1.48 Å and 1 Sr at 2.52 Å. O3 has 1 S at 1.50 Å and 3 Sr (1 at 2.64, 1 at 2.69 and 1 at 2.81 Å).", "Formation energy: −2.362 eV per atom, from fcc Sr (space group Fm-3m), orthorhombic S₈ (space group Fddd) and O₂ molecules.", "Magnetism: no moments survive from a start with parallel spins.", "Band gap (optB86b-vdW): 6.14 eV, indirect, from a point near k = (0, 0, 0.3) to Γ. At their nearest, the two edges' k-points lie 0.27 Å⁻¹ apart. The least direct gap is 6.21 eV, at Γ. Here k is in the reciprocal axes of the conventional cell."]}, "run_times": {"this_calculation": ["VASP, optB86b-vdW single point, 2 runs (24 atoms): 76 s (24 k-points, spin-polarised, light settings) and 2.4 min (72 k-points) on 32 vCPUs.", "The learned potential PET-OMat, finite-difference Hessian to precondition DFT's relaxation (24 atoms): 9 s on 4 vCPUs (AMD EPYC).", "VASP, optB86b-vdW relaxation (24 atoms, 24 k-points, 3 steps): 2.6 min on 32 vCPUs (Intel Xeon).", "VASP, optB86b-vdW single point with band energies (24 atoms, 36 k-points, bands at 94 k-points): 3.4 min on 32 vCPUs (Intel Xeon).", "Together these used 5.1 vCPU-hours."]}}